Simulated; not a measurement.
{"formula": "Mo9Se11", "space_group": "P6_3/m", "property": "surface energy and work function", "of": {"face": "(1 0 -1 0)", "termination": "Se, with 2 Se at 0.24 Å beneath it as cut"}, "method": {"name": "r²SCAN on a slab", "program": "dft", "known_error": "In our r²SCAN tests, work functions were 0.2 eV too low on average and up to 0.7 (37 faces of 16 crystals), and five elements' mean surface energies within 21% of measurement; compounds' are untested."}, "notes": ["The surface stress is rough: in our test on one face of a metal, it went from 0.8 to 1.9 N/m with the mesh and the thickness.", "The cut parts a slightly buckled plane of atoms, and a face that ends in the whole plane can have very different values.", "The cut breaks 3.4 Mo–Se (2.65 Å) and 1.7 Mo–Mo (3.34 Å) bonds per nm², for the two new faces together.", "The slab is bare and stoichiometric. A learned potential (PET-OMat) chose its cut and starting positions, from which r²SCAN relaxed it. A reconstruction may have been missed, and no other thickness was tried."], "caution": "Some of these results are doubtful; see the notes after them.", "values": {"surface_energy_J_per_m2": 0.27, "work_function_eV": 5.45, "tensile_surface_stress_averaged_over_directions_N_per_m": 0.0, "outer_atoms_move_out_from_slab_middle_A": {"Se": -0.05}}, "structure": {"cell": {"a": 9.559, "c": 12.192}, "sites": [["Mo", "6h", 0.1789, 0.5007, 0.25], ["Mo", "12i", 0.1646, 0.6467, 0.0615], ["Se", "4f", "1/3", "2/3", 0.6031], ["Se", "6h", 0.0099, 0.6414, 0.25], ["Se", "12i", 0.0389, 0.3368, 0.0783]], "relaxed_in": "r²SCAN", "starting_structure": "a measured one from the Crystallography Open Database", "slab": {"atoms": 80, "thickness_A": 16.6, "surface_cell": {"a": 9.56, "b": 12.19, "gamma": 90.0}}}, "ground_state": {"method": "r²SCAN", "program": "dft", "energy_above_hull_meV_per_atom": 52, "magnetic_order": "none"}, "notes_on_the_results": {"notes": ["The atoms of so soft a crystal can stay where the learned potential left them, with forces under the limit, so the outer atoms' moves are unsure."]}, "run_times": {"this_property": ["The learned potential PET-OMat, first guess at the structure, which DFT may not use (40 atoms): 9 s on 4 vCPUs (AMD EPYC).", "The learned potential PET-OMat, screening and relaxations of candidate slabs, 4 runs: from 62 s (at most 112 atoms, 1 face) to 4.4 min (at most 132 atoms, 6 faces) on 16 vCPUs, summing to 9.6 min.", "r²SCAN relaxation in a fixed cell, 2 runs (80 atoms, 12 k-points, cell with vacuum): 3.1 min (9 steps) and 4.4 min (10 steps) on 16 vCPUs (AMD EPYC).", "r²SCAN single point, 2 runs: 3.1 min (80 atoms, 30 k-points, cell with vacuum) and 3.2 min (40 atoms, 240 k-points) on 16 vCPUs (AMD EPYC).", "r²SCAN single point (40 atoms, 240 k-points): 7.1 min on 4 vCPUs (Intel Xeon 6975P-C).", "r²SCAN single point (80 atoms, 24 k-points, cell with vacuum): 8 s on one H100 GPU.", "r²SCAN relaxation in a fixed cell (40 atoms, 16 k-points, cell with vacuum, 7 steps): 39 s on 16 vCPUs (AMD EPYC).", "r²SCAN single point, 2 runs (40 atoms): 26 s (36 k-points, cell with vacuum) and 49 s (6×6×6 k-mesh) on 16 vCPUs (AMD EPYC).", "Together these used 7.2 vCPU-hours and 8 s of an H100.", "These runs were for 3 cuts of its faces together."]}}